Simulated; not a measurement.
{"formula": "CsMnTe2", "space_group": "C2/m", "property": "electric field gradients and quadrupole couplings", "method": {"name": "r²SCAN+rVV10", "program": "dft", "known_error": "In our tests on 74 crystals, none a known magnet or with a U, 83 quadrupole couplings lay typically 10% from the measured ones, but small ones can be far off, and in four salts with nearly degenerate d orbitals Fe's Mössbauer splittings were mostly 1.6 to 3 times too large."}, "notes": ["The gradients are for atoms at rest. Vzz is the tensor's principal value of largest size. A coupling is the size of eQVzz/h, for the isotope's tabulated quadrupole moment Q (Stone, IAEA, INDC(NDS)-0833, 2021). A site's number counts its element's sites in the structure's order.", "Spin–orbit coupling is left out, which can move the gradients at and beside Te. In our tests it moved some heavy elements' by next to nothing, and Bi's in Bi₂Se₃ by over half.", "The gradients are those of the magnetic state, whose order, uneven filling of the orbitals or slight distortion can give a site a gradient or an asymmetry that the structure's symmetry forbids. Where it makes a site's atoms differ, the largest is given. An NQR line leaves out the hyperfine field of that order, which would split it.", "The remaining notes are on the crystal's structure and ground state.", "r²SCAN+rVV10 can choose the wrong magnetic order, or give one to a crystal that really has none."], "caution": "The crystal's structure or ground state is in some doubt; see the notes after the results.", "structure": {"cell": {"a": 20.655, "b": 3.93, "c": 7.182, "beta": 109.32}, "sites": [["Cs", "4i", 0.0841, 0, 0.3357], ["Mn", "4i", 0.1789, 0, 0.8822], ["Te", "4i", 0.2638, 0, 0.2728], ["Te", "4i", 0.4136, 0, 0.1362]], "relaxed_in": "r²SCAN+rVV10", "starting_structure": "a calculated one from the Alexandria database"}, "values": {"sites": {"Cs": {"Vzz_1e21_V_per_m2": 8.11, "asymmetry": 0.16, "isotope": "133Cs", "quadrupole_coupling_size_MHz": 0.673, "highest_NQR_line_MHz": 0.144}, "Mn": {"Vzz_1e21_V_per_m2": 1.12, "asymmetry": 0.46, "Vzz_axis": "at 67° to its shortest bond (to Te)", "isotope": "55Mn", "quadrupole_coupling_size_MHz": 8.93, "highest_NQR_line_MHz": 2.58}, "Te1": {"Vzz_1e21_V_per_m2": -13.7, "asymmetry": 0.19}, "Te2": {"Vzz_1e21_V_per_m2": -24.9, "asymmetry": 0.03}}}, "ground_state": {"method": "r²SCAN+rVV10", "program": "dft", "energy_above_hull_meV_per_atom": 51, "magnetic_order": "antiferromagnetic"}, "notes_on_the_results": {"notes": ["By Löwdin's projections, Mn's d orbitals hold 5.46 electrons, and dxy + dx²−y² − (dxz + dyz)/2 − dz² is −0.03, with z along the axis of Vzz. These counts move charge from anions to cations, so they compare only between sites with like neighbours, and to about 0.03 electron. A positive imbalance makes Vzz more positive, but uneven p orbitals, which aren't counted, often outweigh it.", "The remaining notes are on the crystal's structure and ground state.", "The crystal's relaxation began in space group P-1 with 8 atoms in the primitive cell, and ended within 0.03 Å of the higher symmetry of space group C2/m.", "Learned potentials relaxed some other structures of this formula and put them higher, and DFT didn't calculate them, so one may still be lower.", "Against the structure on which the magnetic orders were first compared, the lowest one's relaxation strains the crystal by up to 2.4% and shifts atoms by up to 0.08 Å.", "Calculated moments can open a gap as narrow as this crystal's in one that is really a metal, as r²SCAN's do in TaSe₂, though a real gap may also be wider."]}, "run_times": {"this_property": ["r²SCAN+rVV10 single point with electric field gradients (8 atoms, 192 k-points, spin-polarised): 39 s on 16 vCPUs (AMD EPYC).", "r²SCAN+rVV10 single point (8 atoms, 192 k-points, spin-polarised): 2.2 min on 16 vCPUs (Intel Xeon).", "Together these used 46 vCPU-minutes."]}}